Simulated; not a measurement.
{"formula": "NaLi2RuF6", "space_group": "R3", "property": "relaxed structure and formation energy", "method": {"name": "r²SCAN", "program": "dft", "known_error": "On oxides and halides in our tests, it missed measured formation enthalpies by 0.07 eV per atom and volumes by 1% on average. Its competing phases and elements may have used any of our builds. Put on one zero, their energies agreed within 0.13 meV per atom in nine of ten, but about one magnetic run in fifty ended in another state."}, "notes": ["A learned potential took the relaxation's first steps, and DFT finished it. No distortion of lower symmetry was looked for, except any that an order of spins or orbitals brings, so the crystal may be unstable against one.", "The hull is built from a list of measured and predicted phases of these elements, in the same method. Most of those were relaxed by a learned potential and then loosely by DFT, which in a few left the potential's cell as it was.", "In our tests the cohesive energies of 22 transition metals missed by 0.4 eV per atom on average, and a compound carries its elements' errors in proportion.", "A label such as Li1 counts that element's sites, in the structure's order.", "The formation energy is relative to bcc Na, bcc Li, hcp Ru and F₂ molecules.", "Our list of phases has no other structure of this formula, so none was compared.", "The calculation leaves out spin–orbit coupling, which is strong on Ru, and can change or remove the moments, and with them the order and any gap.", "r²SCAN can choose the wrong magnetic order, or give one to a crystal that really has none."], "caution": "Some of these results are doubtful; see the notes after them.", "values": {"formation_energy_eV_per_atom": -2.609, "energy_above_hull_meV_per_atom": 58, "cohesive_energy_eV_per_atom": 4.19, "band_gap_eV": 0.9, "gap_is_direct": false, "least_direct_gap_eV": 0.92, "density_g_per_cm3": 3.7, "volume_Å3_per_atom": 11.31, "magnetic_order": "ferromagnetic", "kind_of_order_is_decided_in_this_method": false, "net_moment_μB_per_formula_unit": 1.0, "dimensions_of_bonding": 3, "is_polar": true, "nearest_neighbours_Å": {"Li–F": 1.89, "Ru–F": 1.99, "Na–F": 2.19}, "neighbours": {"Na": "6 F (3 at 2.19 and 3 at 2.30 Å) [NaF₆ octahedron, angles 81 to 100°]", "Li1": "6 F (3 at 1.92 and 3 at 2.24 Å) [LiF₆ octahedron, uneven bonds, angles 82 to 103°]", "Li2": "6 F (3 at 1.89 and 3 at 2.42 Å) [LiF₆ octahedron, uneven bonds, angles 68 to 107°]", "Ru": "6 F (3 at 1.99 and 3 at 2.02 Å) [RuF₆ octahedron, angles 86 to 96°]", "F1": "2 Li at 1.89 and 2.24 Å, 1 Ru at 2.02 Å and 1 Na at 2.30 Å", "F2": "2 Li at 1.92 and 2.42 Å, 1 Ru at 1.99 Å and 1 Na at 2.19 Å"}, "shortest_distances_of_other_pairs_Å": {"Na–Li": 2.94, "Li–Ru": 3.04, "Li–Li": 3.69, "Na–Ru": 3.76}, "lowest_mixture_of_other_formulas": [{"formula": "Na2RuF6", "space_group": "P4_2/mnm", "share_of_atoms": 0.45, "formation_energy_eV_per_atom": -2.527, "structure_is_by_analogy": true}, {"formula": "LiF", "space_group": "Fm-3m", "share_of_atoms": 0.3, "formation_energy_eV_per_atom": -3.171, "structure_is_from": "the Materials Project"}, {"formula": "Li2RuF6", "space_group": "P4_2/mnm", "share_of_atoms": 0.225, "formation_energy_eV_per_atom": -2.573, "structure_is_from": "the Materials Project"}, {"formula": "Ru", "share_of_atoms": 0.025}], "energy_above_that_mixture_meV_per_atom": 58}, "structure": {"cell": {"a": 5.216, "c": 14.4}, "sites": [["Na", "3a", 0, 0, 0], ["Li", "3a", 0, 0, 0.204], ["Li", "3a", 0, 0, 0.7227], ["Ru", "3a", 0, 0, 0.5103], ["F", "9b", 0.0016, 0.3326, 0.1049], ["F", "9b", 0.0461, 0.6941, 0.2614]], "relaxed_in": "r²SCAN", "before_relaxation": {"source": "a calculated one from the Alexandria database", "space_group": "R3", "cell": {"a": 5.308, "c": 14.692}, "sites": [["Na", "3a", 0, 0, 0], ["Li", "3a", 0, 0, 0.204], ["Li", "3a", 0, 0, 0.7215], ["Ru", "3a", 0, 0, 0.5122], ["F", "9b", 0.0067, 0.3361, 0.1057], ["F", "9b", 0.0484, 0.6953, 0.2625]]}}, "notes_on_the_results": {"notes": ["The lowest orders that were compared lie within 1 meV per magnetic atom of each other, so in this method the crystal would order only below about 10 K, if at all, unless other pairs of spins couple more strongly.", "Through its 6 F, Na shares a face with 1 Li, edges with 3 Li, and corners with 3 Li and 6 Ru. Through its 6 F, Li1 shares a face with 1 Na, edges with 3 Ru, and corners with 3 Na and 6 Li (Li–F–Li 126 to 136°). Through its 6 F, Li2 shares a face with 1 Ru, edges with 3 Na, and corners with 6 Li (Li–F–Li 126 to 136°) and 3 Ru. Through its 6 F, Ru shares a face with 1 Li, edges with 3 Li, and corners with 6 Na and 3 Li.", "The magnetic order is undecided, since the lowest states are too close to rank with confidence.", "The band gap is indirect, from the zone-boundary point k = (0, 0, 1.5) to Γ. Both edges of the gap belong to the minority spin. The least direct gap within one spin lies at a point near k = (0, 0, 1). Here k is in the reciprocal axes of the conventional cell.", "Without a U, the gap in r²SCAN of a compound with moments on an open d shell can be several times too narrow."]}, "run_times": {"relaxation_and_ground_state": ["The learned potential PET-MAD, first guess at the structure, which DFT may not use (10 atoms): 15 s on 4 vCPUs (AMD EPYC).", "r²SCAN single point, 6 runs: from 7 s (10 atoms, 98 k-points, spin-polarised) to 34 s (10 atoms, 7×7×7 k-mesh, spin-polarised) on 4 vCPUs, summing to 86 s.", "r²SCAN single point, 5 runs (spin-polarised): from 10 s (10 atoms, 8×8×8 k-mesh) to 18 s (20 atoms, 196 k-points) on 16 vCPUs (Intel Xeon), summing to 68 s.", "r²SCAN relaxation (10 atoms, 196 k-points, spin-polarised, 6 steps): 9 s on 16 vCPUs (Intel Xeon).", "r²SCAN single point with band energies, 2 runs (10 atoms, 392 k-points, spin-polarised): 8 s (bands at 24 k-points) and 17 s (bands at 173 k-points) on 16 vCPUs (Intel Xeon).", "Together these used 34 vCPU-minutes."]}}